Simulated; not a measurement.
{"formula": "Ag3Zn4Ga", "space_group": "P4/mmm", "property": "electric field gradients and quadrupole couplings", "method": {"name": "r²SCAN", "program": "dft", "known_error": "In our tests on 74 crystals, 83 quadrupole couplings of various elements lay typically 10% from the measured ones, and within 25% four times in five, though small ones can be far off."}, "caution": "Some of these results are doubtful; see the notes after them.", "structure": {"cell": {"a": 2.833, "c": 15.635}, "sites": [["Ag", "1a", 0, 0, 0], ["Ag", "2g", 0, 0, 0.248], ["Zn", "2h", 0.5, 0.5, 0.1238], ["Zn", "2h", 0.5, 0.5, 0.3746], ["Ga", "1b", 0, 0, 0.5]], "relaxed_in": "r²SCAN", "starting_structure": "a calculated one from the Alexandria database"}, "values": {"sites": null}, "ground_state": {"method": "r²SCAN", "program": "dft", "energy_above_hull_meV_per_atom": 65, "magnetic_order": "none"}, "notes_on_the_results": {"notes": ["The gradients are for atoms at rest. Vzz is the tensor's principal value of largest size, in 10²¹ V/m², and η its asymmetry. C_Q is the size of eQVzz/h, for ⁶⁹Ga, which has spin 3/2 and Q = +171 mb (Stone, IAEA, INDC(NDS)-0833, 2021). A site's number counts its element's sites in the structure's order. None is given as a value, since a gradient at Ga didn't settle.", "The gradient at Ga didn't settle, since its Vzz of about −0.62 changes by 0.41 on a coarser mesh of k-points.", "Vzz at other sites: Ag1 +2.24, Ag2 +1.71, Zn1 −0.66, Zn2 −1.08.", "At another element's site that isn't called unsure, a coarser mesh of k-points may change the gradient by up to a quarter, or by 0.04 × 10²¹ V/m² where it is small."]}, "run_times": {"this_property": ["r²SCAN single point with electric field gradients (8 atoms, 3,200 k-points): 20 s on 16 vCPUs (AMD EPYC).", "r²SCAN single point with electric field gradients (8 atoms, 1,452 k-points): 30 s on 4 vCPUs (AMD EPYC).", "Together these used 7.3 vCPU-minutes."]}}